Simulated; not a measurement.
{"formula": "PtAu14Zn", "space_group": "Amm2", "property": "electric field gradients and quadrupole couplings", "method": {"name": "r²SCAN", "program": "dft", "known_error": "These runs use's own PAW data, which differ from the ground state's."}, "notes": ["The gradients are for atoms at rest. Vzz is the tensor's principal value of largest size. A coupling is the size of eQVzz/h, for the isotope's tabulated quadrupole moment Q (Stone, IAEA, INDC(NDS)-0833, 2021). A site's number counts its element's sites in the structure's order.", "Spin–orbit coupling is left out, which can move the gradients at and beside Pt and Au. In our tests it moved some heavy elements' by next to nothing, and Bi's in Bi₂Se₃ by over half.", "We haven't compared a gradient at Pt with measurement, so the known error doesn't cover it."], "caution": "Some of these results are doubtful; see the notes after them.", "values": {"sites": {"Pt": {"Vzz_1e21_V_per_m2": 6.76, "asymmetry": 0.08}, "Au1": {"Vzz_1e21_V_per_m2": 4.87, "asymmetry": 0.01, "Vzz_axis": "along a", "isotope": "197Au", "quadrupole_coupling_size_MHz": 64.4, "highest_NQR_line_MHz": 32.2}, "Au2": {"Vzz_1e21_V_per_m2": 1.53, "asymmetry": 0.36, "Vzz_axis": "along a", "isotope": "197Au", "quadrupole_coupling_size_MHz": 20.2, "highest_NQR_line_MHz": 10.3}, "Au3": {"Vzz_1e21_V_per_m2": 5.15, "asymmetry": 0.02, "Vzz_axis": "along its bonds to Au and Zn", "isotope": "197Au", "quadrupole_coupling_size_MHz": 68.2, "highest_NQR_line_MHz": 34.1}, "Au4": {"Vzz_1e21_V_per_m2": -3.12, "asymmetry": 0.26, "Vzz_axis": "along its bonds to Au and Pt", "isotope": "197Au", "quadrupole_coupling_size_MHz": 41.2, "highest_NQR_line_MHz": 20.8}, "Au5": {"Vzz_1e21_V_per_m2": 10.7, "asymmetry": 0.96, "Vzz_axis": "at 14° to its shortest bond (to Zn)", "isotope": "197Au", "quadrupole_coupling_size_MHz": 141, "highest_NQR_line_MHz": 80.8}, "Au6": {"Vzz_1e21_V_per_m2": 2.15, "asymmetry": 0.43, "Vzz_axis": "along a", "isotope": "197Au", "quadrupole_coupling_size_MHz": 28.4, "highest_NQR_line_MHz": 14.6}, "Au7": {"Vzz_1e21_V_per_m2": 6.55, "asymmetry": 0.87, "Vzz_axis": "at 13° to its shortest bond (to Zn)", "isotope": "197Au", "quadrupole_coupling_size_MHz": 86.7, "highest_NQR_line_MHz": 48.5}, "Zn": {"Vzz_1e21_V_per_m2": -2.02, "asymmetry": 0.57, "isotope": "67Zn", "quadrupole_coupling_size_MHz": 5.97, "highest_NQR_line_MHz": 1.7}}}, "structure": {"cell": {"a": 9.61, "b": 5.749, "c": 9.953}, "sites": [["Pt", "2a", 0, 0, 0], ["Au", "2b", 0.5, 0, 0.1658], ["Au", "2b", 0.5, 0, 0.6653], ["Au", "4c", 0.247, 0, 0.3332], ["Au", "4c", 0.25, 0, 0.8325], ["Au", "4d", 0, 0.2494, 0.2526], ["Au", "4e", 0.5, 0.2489, 0.417], ["Au", "8f", 0.2418, 0.2482, 0.5809], ["Zn", "2a", 0, 0, 0.4998]], "relaxed_in": "r²SCAN", "starting_structure": "a calculated one from the Alexandria database"}, "ground_state": {"method": "r²SCAN", "program": "dft", "energy_above_hull_meV_per_atom": 42, "magnetic_order": "none"}, "notes_on_the_results": {"notes": ["At Au2, a coarser mesh of k-points changes the gradient by 5%.", "At Au3, a coarser mesh of k-points changes the gradient by 7%.", "At Au4, a coarser mesh of k-points changes the gradient by 8%.", "At Au5, a coarser mesh of k-points changes the gradient by 6%.", "At Au6, a coarser mesh of k-points changes the gradient by 10%.", "By Löwdin's projections in the DFT code, Au3's d orbitals hold 9.78 electrons, and dxy + dx²−y² − (dxz + dyz)/2 − dz² is 0.00, with z along the axis of Vzz; Au5's d orbitals hold 9.76 electrons, and dxy + dx²−y² − (dxz + dyz)/2 − dz² is −0.01, with z along the axis of Vzz; Au7's d orbitals hold 9.77 electrons, and dxy + dx²−y² − (dxz + dyz)/2 − dz² is −0.01, with z along the axis of Vzz. These counts move charge from anions to cations, so they compare only between sites with like neighbours, and to about 0.03 electron. A positive imbalance makes Vzz more positive, but uneven p orbitals, which aren't counted, often outweigh it.", "The gradient at Pt is what is left of large parts that cancel.", "The gradient at Au1, Au2, Au3, Au4, Au5, Au6 and Au7 is less sure than the known error says. Those of linear gold(I) were 11 to 38% too small, and those of square-planar gold(III) up to 1.9 mm/s off, most of all where the measured one is near zero.", "At Pt and Zn, a coarser mesh of k-points may change the gradient by up to a quarter, or by 0.04 × 10²¹ V/m² where it is small.", "Where the asymmetry is near 1, Vzz's sign and axis say little."]}, "run_times": {"this_property": ["r²SCAN single point with electric field gradients (16 atoms, 847 k-points): 43 s on 16 vCPUs (Intel Xeon).", "r²SCAN single point with electric field gradients on a coarser k-mesh as a check (16 atoms, 375 k-points): 2.9 min on 4 vCPUs (Intel Xeon).", "r²SCAN single point (16 atoms, 864 k-points): 1.9 min on 16 vCPUs (Intel Xeon).", "Together these used 54 vCPU-minutes."]}}